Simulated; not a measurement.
{"title": "Electromigration: the electrons' wind on Al as it jumps into a vacancy of Al2Ti", "method": "Plane-wave PAW DFT, at 570 eV with a Fermi–Dirac smearing of 0.1 eV and no spin–orbit coupling, in a cell of 120 sites at the cold lattice. r²SCAN relaxed this named jump's ends, from shaken starts, and its path, by a nudged elastic band of five images that also tried three routes to the side, and searched its start and top for lower electronic states. Other routes through the crystal weren't searched here. On a spline through that band, and with no further relaxation, 9 images gave self-consistent Hamiltonians on 4×4×4 k-points, which the program projected on s, p and d orbitals on 2×2×2. The highest energy is that of a parabola through the top three. The wind is from our own script, and not from that program. It sets each Hamiltonian into the infinite crystal, solves for the scattered waves at the Fermi level (broadened by 0.06 eV) to all orders, fills them as a current would with one relaxation time for all, and sums their work on the atom and its yielding neighbours. Between images it interpolates the Hamiltonians by a cubic, and takes more points of that wherever the force peaks. PBEsol, RPBE and LAK take the same path, scaled to each one's own volume of the crystal, and start from the same spin state. This is a jump in the bulk, whereas atoms in a thin line mostly move along its boundaries and faces. LAK's energies aren't given.", "our tests": "From cells of 64 sites to ones of 108 or 125, r²SCAN's K changed by 1 to 11% for the own atoms of Al, Cu and Mo, by 9 µΩ·cm (over half of a value near zero) for Rh's, and by 40% for Ni in NiAl. From about 100 sites to twice as many, it changed by 7% for that jump and by 4% for one of Al in CuAl2. Twice as many images changed it by 2% or less for Mn in Cu and Nb in Al3Nb, by 3 and 12 µΩ·cm (17% and nearly all, of values near zero) for Ir in IrAl and Rh in RhSi, and by 6 to 48% for Co in Cu, Rh, Ir, W and Co2Si, whose electronic state seems to switch on the way. A band of 11 images changed it by at most 5% in five crooked jumps, and twice the broadening raised Mo's by 11%. On unrelaxed jumps in PBEsol, a rough second route through the program's own linear response gave the force at the top within about 15% in Cu and Al and 35% in Mo. The single relaxation time is untested, and matters most where electrons and holes nearly cancel.", "lab check": "This method missed its lab check. Against 14 firmly measured effective charges times resistivities, nearly all in noble or simple metals, the main method had the wrong sign in 1 (sodium, whose cold cell distorted), and erred by a factor of 1.7 on average, with a wrong sign counted as tenfold. Against 14 less certain ones it had the wrong sign in 4, and the factor was 3.3. In transition metals its sign was wrong in 3 of 4. Most measurements include the direct force, and laboratories differ severalfold. We found none for Ru, Mo, Rh, Ir, W or a compound.", "host": {"formula": "Al2Ti", "structure": "space group Cmmm", "space group": "Cmmm (65)", "a, b and c in r²SCAN, Å": [3.916, 12.078, 3.99]}, "jump": {"sites": "from the Al site 2b to the Al site 2d", "length, Å": 2.8, "in units of a, b and c": [0.5, 0.0, 0.5], "its path, in r²SCAN": "With its copies this jump leads only within layers. By itself it then carries matter only that way, so K along the jump needn't be that of the drift."}, "result": {"about": "K is the current's work over the whole jump, divided by the jump's length, the charge e and the current density. It's negative where the atom is pushed along the electrons' flow, towards the anode, and K over the metal's resistivity is the wind's part of this jump's effective charge Z*. The field's direct force isn't in it. An element's measured Z* combines all the jumps that carry it through the crystal, and a solute's also has the flow of vacancies around it.", "the wind's coefficient K, in µΩ·cm, for a current along the jump": {"r²SCAN": -115, "PBEsol": -100, "RPBE": -108, "LAK": -117}, "K with the Fermi level 0.05 eV lower and higher, in r²SCAN": [-130, -94], "direction": "As calculated, with the current along the jump, the wind pushes it along the electrons' flow in each method, and their range is 15% of their mean. K's real sign may be the opposite, since this method often had the wrong sign against the few, uncertain measurements in transition metals. This record's doubts may reach the sign too.", "K for other currents, over the jump's length in their direction, in r²SCAN": {"along a": -175, "along c": -56}, "the size of its mean force at 10 MA/cm², in r²SCAN, eV/µm": 0.12, "the highest energy over the start, with no current, eV": {"r²SCAN": 1.09, "PBEsol": 0.99, "RPBE": 0.93}, "rates": {"about": "The common logarithm of (kT/h) exp(−E/kT), per second, for this jump once the vacancy is there, with the highest energy as E. The prefactor is assumed, so it may be a power of ten or two off. In our tests, larger cells changed such barriers by up to 7%, or by up to about 2.5 powers of ten at 105 °C.", "105 °C": {"r²SCAN": -1.6, "PBEsol": -0.3, "RPBE": 0.5}, "400 °C": {"r²SCAN": 5.0, "PBEsol": 5.7, "RPBE": 6.2}}, "the highest energy over the end, for the jump back, eV": {"r²SCAN": 1.11, "PBEsol": 1.02, "RPBE": 0.98}}, "along the path, in r²SCAN": {"the atom's progress along the jump at each image, Å": [0.07, 0.37, 0.69, 1.05, 1.39, 1.74, 2.09, 2.42, 2.72], "energy at each image, eV": [0.0, 0.16, 0.55, 0.93, 1.09, 0.94, 0.55, 0.15, -0.02], "K in each stretch between images, µΩ·cm": [10, 13, -43, -154, -247, -255, -164, -99], "its nearest atoms in r²SCAN, Å": {"at the start": ["2 Ti at 2.73", "2 Ti at 2.74", "1 Al at 2.78", "1 Al at 2.79", "2 Al at 2.83", "1 Al at 2.84", "2 Al at 2.92"], "at the top": ["2 Al at 2.53", "2 Ti at 2.62", "1 Al at 2.85", "1 Al at 2.91"]}, "the whole defect's resistivity, µΩ·cm per at.%": {"by our script, with Ziman's formula, along the jump": {"at the start": 22.9, "at the middle image": 41.5}, "at the start, as a mean over directions": {"by that formula": 23.1, "by the program's own solver, in r²SCAN": 13.2}}}, "doubts": ["Some of these results are doubtful; see the notes after them."], "series": ["The electrons' wind on the host atoms in conductors for wiring"], "structures, in r²SCAN": {"crystal": {"primitive vectors, Å": [[3.9157, 0.0, 0.0], [0.0, 0.0, 3.9897], [1.9578, -6.0389, 0.0]], "atoms, Å": ["Ti 1.9578 -4.1496 0", "Ti 3.9157 -1.8893 0", "Al 1.9578 0 0", "Al 0 0 1.9949", "Al 1.9578 -2.084 1.9949", "Al 3.9157 -3.9549 1.9949"], "supercell, in primitive vectors": [[-1, 0, 2], [-2, -2, -1], [2, -2, 1]]}, "the jump's two sites, Å": [[1.9578, -0.0, 0.0], [3.9157, -0.0, 1.9949]], "the atom and its nearest at the start, from its first site": ["Al 0.041 0 0.058", "Ti 1.958 1.941 0.001", "Ti 1.959 -1.941 0", "Ti -1.944 -1.891 0.008", "Ti -1.945 1.891 0.009", "Al 1.959 0 -1.956", "Al -1.963 0 1.995", "Al 0.035 -2.065 1.995", "Al 0.034 2.065 1.995", "Al -1.939 0 -1.983", "Al -0.001 2.086 -1.99", "Al 0 -2.086 -1.99", "Al 3.877 0 0.058", "Al 0.041 0 3.932", "Al -3.909 0 0.001", "Al 0.002 0 -3.984", "Ti 0.006 -4.151 -0.009", "Ti 0.007 4.151 -0.01"], "the atom and its nearest at the top, from its first site": ["Al 0.806 0 1.16", "Al -0.02 -2.236 2.02", "Al -0.019 2.236 2.02", "Ti 1.993 2.02 -0.007", "Ti 1.994 -2.02 -0.008", "Al -1.925 0 1.992", "Al 0.002 0 3.955", "Al 3.839 0 0.072", "Al 1.889 0 -1.903", "Ti -1.921 -1.892 0.021", "Ti -1.922 1.892 0.021", "Ti 1.943 -1.912 3.949", "Ti 1.942 1.912 3.949", "Al 3.896 2.084 1.995", "Al 3.896 -2.084 1.995", "Al 0.003 -2.097 -1.974", "Al 0.003 2.098 -1.974", "Al -1.891 0 -1.954", "Al 3.882 0 3.931", "Al 1.98 -3.984 2.002", "Al 1.98 3.984 2.001"]}, "notes_on_the_results": {"doubts": ["Our script's resistivity of the defect at rest is 75% above that of the program's own solver, so its models or its single relaxation time may not suit this case."]}, "run_times": ["r²SCAN relaxation of the perfect crystal (6 atoms): 32 s on 8 vCPUs (AMD EPYC).", "r²SCAN relaxations and nudged elastic band in the DFT code (119 atoms): 3,747 s on 16 vCPUs (Intel Xeon).", "r²SCAN single points along a jump, with their models in local orbitals, in the DFT code (119 atoms): 4,327 s on 32 vCPUs (AMD EPYC 9755).", "PBEsol stresses of the perfect crystal, for its volume, in the DFT code (6 atoms): 42 s on 8 vCPUs (AMD EPYC).", "PBEsol single points along a jump, with their models in local orbitals, in the DFT code (119 atoms): 2,826 s on 32 vCPUs (Intel Xeon).", "RPBE stresses of the perfect crystal, for its volume, in the DFT code (6 atoms): 44 s on 8 vCPUs (AMD EPYC).", "RPBE single points along a jump, with their models in local orbitals, in the DFT code (119 atoms): 3,101 s on 32 vCPUs (AMD EPYC 9755).", "LAK stresses of the perfect crystal, for its volume, in the DFT code (6 atoms): 41 s on 8 vCPUs (AMD EPYC).", "LAK single points along a jump, with their models in local orbitals, in the DFT code (119 atoms): 2,793 s on 32 vCPUs (Intel Xeon).", "r²SCAN residual resistivity in the DFT code (119 atoms): 584 s on 16 vCPUs (Intel Xeon 6975P-C)."]}